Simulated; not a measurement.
{"material": "Co(0001) on CaCO₃(10−14) (calcite structure)", "family": "metal films on oxides and halides", "design": {"metal": "Co(0001)", "substrate": "CaCO3(10-14)"}, "interface": "Co(0001) on CaCO₃(10−14) (calcite structure)", "metal_structure": "hcp", "model": "A clean film on a clean face, at 0 K. It is strained to a common cell with at least six of its atoms to a layer, and never to a smaller one or a multiple of that, even where the two lattices match, so it usually meets the face at many different sites. The work of adhesion is the work to part them, or twice the metal's surface energy if that is less. The contact angle follows from it by the Young–Dupré equation.", "method": "r²SCAN+rVV10 with PAW at 450 eV, in the DFT code. The learned potential PET-MAD searched for the face's reconstruction and the film's placing, and DFT relaxed the lowest that it found, with the ceramic's lower half held and the film's outer layers rigid. There is no dipole correction. Each material's crystal and surface energy, and an insulator's band edges, were calculated once beforehand, and aren't among this design's timed runs.", "check_against_measurements": {"summary": "The work of adhesion was compared with published wetting, mostly read at second hand (Harding 1970, Ogino 1973, Li 1992, Gladkikh 2015, and others). Nearly all is of liquid drops, whose works were divided by 0.78, the median ratio of the liquids' measured tensions to the calculated surface energies. On 46 pairs, changes were 0.73 J/m² off, against 0.84 for predicting none, but changes of substrate alone were no better than predicting none, and Fe, Co and Ni on silica came out about 1 J/m² too low. So the least change is supported only for a change of metal. A single contact angle, fitted to all pairs, does better, at 0.60. Pairs that reacted in the laboratory were left out, though some are allowed here, such as Ti on MgO. The angle was not scored, and the height and the barrier are unchecked. Three pairs that were found later, on Y₂O₃ and BaTiO₃, were missed by 0.4 to 0.6 J/m², and leave those figures nearly as they are. Only 16 of the listed crystals were compared, so the rest are unchecked, as are films of Sb, Bi and compounds.", "properties": {"work of adhesion": {"bar": "missed, with an error in a change of 0.73 J/m² where at most 0.45 was allowed, and 73% of signs right where 80% were needed", "least_change_taken_as_resolved": "0.8 J/m²"}}, "failed": {"a work of adhesion's change between two substrates": "an error in a change of 0.68 J/m², against a bar of 0.45 and 0.60 for predicting no change"}}, "warnings": ["The pair was screened for reactions by a potential with no spin, which can miss this metal's."], "work_of_adhesion_J_per_m2": 0.75, "work_to_part_J_per_m2": 0.75, "work_to_part_before_sides_relax_J_per_m2": 1.06, "work_to_part_by_PET_MAD_J_per_m2": 0.72, "given_back_as_sides_relax_J_per_m2": {"film": 0.21, "ceramic": 0.1}, "contact_angle_degrees": 135, "metal_surface_energy_J_per_m2": 2.55, "ceramic_surface_energy_mean_of_both_faces_J_per_m2": 0.64, "first_layer_above_highest_ceramic_atom_angstrom": 2.35, "first_layer_to_nearest_ceramic_atom": {"Co–O": {"least_angstrom": 2.07, "mean_angstrom": 2.97, "film_atoms": 8, "film_atoms_near_the_least": 2, "near_means_within_angstrom": 0.35}, "Co–Ca": {"least_angstrom": 3.19, "mean_angstrom": 3.52, "film_atoms": 8, "film_atoms_near_the_least": 2, "near_means_within_angstrom": 0.35}, "Co–C": {"least_angstrom": 2.98, "mean_angstrom": 3.57, "film_atoms": 8, "film_atoms_near_the_least": 2, "near_means_within_angstrom": 0.35}}, "in_the_top_angstrom_of_a_cell_of_the_bare_face": "4 O, 2 C and 2 Ca", "area_angstrom2": 40.1, "film_principal_strains": [0.0131, -0.0585], "angle_as_laid_between_film_shortest_in_plane_bond_and_face_shortest_repeat_degrees": 0.0, "k_mesh": [5, 3, 1], "electron_barrier_with_HSE06_edges_eV": 3.83, "ceramic_HSE06_gap_on_its_mesh_eV": 7.19, "barrier_range_over_the_middle_atoms_eV": 0.05, "barrier_definition": "The bulk's HSE06 conduction edge, lined up on the electrostatic potential at the slab's middle atoms, less the slab's r²SCAN+rVV10 Fermi level. The range is the span of those atoms' line-ups. That span is between single sites of a thin, relaxed slab, and isn't the mean's error. In 173 test designs the innermost atoms alone moved the mean by at most about 0.25 eV.", "bulk_HSE06_and_r2SCAN_edges_seconds_on_16_CPUs": 52, "crystals": ["CaCO₃ is indexed in R-3c, with a = 4.994 Å, c = 16.799 Å, as DFT relaxed it. It started from the Crystallography Open Database's entry 9000965, which PET-MAD relaxed first."], "structure_relaxed_by_PET_MAD": {"cell_angstrom": [[-2.635, 4.242, 0.0], [-6.827, -4.242, 0.0], [0.0, 0.0, 26.488]], "elements": ["O", "O", "Ca", "C", "C", "O", "Ca", "O", "O", "O", "O", "O", "Ca", "C", "C", "O", "Ca", "O", "O", "O", "O", "O", "Ca", "C", "C", "O", "Ca", "O", "O", "O", "Co", "Co", "Co", "Co", "Co", "Co", "Co", "Co", "Co", "Co", "Co", "Co", "Co", "Co", "Co", "Co", "Co", "Co", "Co", "Co", "Co", "Co", "Co", "Co", "Co", "Co", "Co", "Co", "Co", "Co", "Co", "Co"], "positions_angstrom": [[-5.65, 0.371, 5.501], [-1.394, 1.133, 5.5], [-7.685, 1.088, 6.257], [-7.999, -2.065, 6.18], [-4.616, 0.108, 6.18], [-8.759, -1.017, 6.097], [-1.65, -1.008, 6.256], [-4.014, -1.039, 6.095], [-6.969, -2.014, 6.98], [-4.112, 1.007, 6.979], [-1.645, -0.264, 8.45], [-7.016, 0.762, 8.451], [-3.653, 0.67, 9.227], [-4.042, -2.511, 9.227], [-0.628, -0.39, 9.227], [-4.721, -1.419, 9.227], [-7.066, -1.451, 9.227], [-2.585, 2.759, 9.227], [-5.671, 1.604, 10.016], [-7.125, -3.674, 10.017], [-7.142, -0.572, 11.502], [-2.904, 0.222, 11.501], [-6.651, -4.16, 12.274], [-2.76, 1.285, 12.191], [-6.122, -0.917, 12.185], [-3.586, 2.253, 12.105], [-5.9, 2.247, 12.276], [-5.62, -2.085, 12.09], [-1.7, 1.42, 12.934], [-5.53, -0.028, 12.93], [-9.95, -0.296, 15.169], [-8.612, -2.427, 14.871], [-7.613, -0.269, 15.141], [-6.542, 1.836, 15.168], [-6.247, -2.437, 15.134], [-5.226, -0.265, 14.872], [-11.011, -2.382, 15.132], [-9.676, -4.564, 15.142], [-9.792, -1.695, 17.012], [-8.508, -3.771, 17.022], [-7.458, -1.686, 16.998], [-6.385, 0.427, 17.02], [-8.756, 0.455, 17.04], [-5.091, -1.644, 17.012], [-10.879, -3.797, 16.997], [-12.167, -1.668, 17.039], [-9.936, -0.28, 18.984], [-8.618, -2.401, 18.984], [-7.57, -0.28, 18.984], [-6.522, 1.84, 18.984], [-6.253, -2.401, 18.984], [-5.205, -0.28, 18.984], [-10.984, -2.401, 18.984], [-9.666, -4.522, 18.984], [-9.846, -1.694, 20.988], [-8.528, -3.815, 20.988], [-7.48, -1.694, 20.988], [-6.432, 0.426, 20.988], [-8.798, 0.426, 20.988], [-5.115, -1.694, 20.988], [-10.894, -3.815, 20.988], [-12.212, -1.694, 20.988]]}, "structure_relaxed_by_DFT": {"cell_angstrom": [[-2.635, 4.242, 0.0], [-6.827, -4.242, 0.0], [0.0, 0.0, 26.488]], "elements": ["O", "O", "Ca", "C", "C", "O", "Ca", "O", "O", "O", "O", "O", "Ca", "C", "C", "O", "Ca", "O", "O", "O", "O", "O", "Ca", "C", "C", "O", "Ca", "O", "O", "O", "Co", "Co", "Co", "Co", "Co", "Co", "Co", "Co", "Co", "Co", "Co", "Co", "Co", "Co", "Co", "Co", "Co", "Co", "Co", "Co", "Co", "Co", "Co", "Co", "Co", "Co", "Co", "Co", "Co", "Co", "Co", "Co"], "positions_angstrom": [[-5.65, 0.371, 5.501], [-1.394, 1.133, 5.5], [-7.685, 1.088, 6.257], [-7.999, -2.065, 6.18], [-4.616, 0.108, 6.18], [-8.759, -1.017, 6.097], [-1.65, -1.008, 6.256], [-4.014, -1.039, 6.095], [-6.969, -2.014, 6.98], [-4.112, 1.007, 6.979], [-1.645, -0.264, 8.45], [-7.016, 0.762, 8.451], [-3.653, 0.67, 9.227], [-4.042, -2.511, 9.227], [-0.628, -0.39, 9.227], [-4.721, -1.419, 9.227], [-7.066, -1.451, 9.227], [-2.585, 2.759, 9.227], [-5.662, 1.606, 10.005], [-7.117, -3.666, 10.004], [-7.15, -0.586, 11.462], [-2.907, 0.222, 11.461], [-6.62, -4.138, 12.232], [-2.729, 1.295, 12.137], [-6.103, -0.894, 12.13], [-3.548, 2.275, 12.053], [-5.867, 2.275, 12.231], [-5.586, -2.062, 12.05], [-1.672, 1.409, 12.879], [-5.525, 0.011, 12.858], [-9.884, -0.254, 15.34], [-8.572, -2.359, 14.896], [-7.528, -0.238, 15.345], [-6.499, 1.909, 15.337], [-6.208, -2.345, 15.34], [-5.17, -0.221, 14.88], [-10.939, -2.353, 15.338], [-9.633, -4.472, 15.348], [-9.661, -1.585, 17.238], [-8.37, -3.648, 17.226], [-7.331, -1.573, 17.265], [-6.236, 0.532, 17.228], [-8.624, 0.561, 17.322], [-4.958, -1.536, 17.24], [-10.741, -3.696, 17.267], [-12.039, -1.561, 17.323], [-9.893, -0.228, 19.333], [-8.575, -2.349, 19.333], [-7.527, -0.228, 19.333], [-6.479, 1.893, 19.333], [-6.209, -2.349, 19.333], [-5.161, -0.228, 19.333], [-10.941, -2.349, 19.333], [-9.623, -4.47, 19.333], [-9.803, -1.642, 21.337], [-8.485, -3.763, 21.337], [-7.437, -1.642, 21.337], [-6.389, 0.479, 21.337], [-8.755, 0.479, 21.337], [-5.072, -1.642, 21.337], [-10.851, -3.763, 21.337], [-12.169, -1.642, 21.337]]}, "run_times": ["search of a film's placings with PET-MAD (62 atoms): 146 s on 16 vCPUs (AMD EPYC).", "r²SCAN+rVV10 relaxation of a slab, 5 runs (30 to 62 atoms): 28 to 712 s each on 16 vCPUs (AMD EPYC, Intel Xeon).", "r²SCAN+rVV10 levels of a slab (62 atoms): 99 s on 16 vCPUs (AMD EPYC)."]}